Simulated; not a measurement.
{"formula": "Zr2Ni6Cu", "space_group": "C2/m", "property": "Bader charges", "method": {"name": "r²SCAN, with Bader's analysis of the density", "program": "our DFT code", "known_error": "In our tests on over 100 crystals, our DFT code's and VASP's mean charges of an element differed by 0.01 e in the median, and by about 0.3 e at most, in perchlorates, where our DFT code's match a calculation with all the electrons."}, "notes": ["Sites are numbered by element in the order of the structure's list, and are given only where an element's atoms differ by 0.05 e or more.", "A Bader charge is not an oxidation state: in a salt it's usually smaller, and in an alloy it also counts how the atoms share the space.", "Our own script averages the atoms' charges, and gives any maximum of the density on a bond between two like atoms of a non-metal or metalloid to those atoms.", "Electrons between the atoms, as in an electride, count as an atom's unless the density has a maximum there."], "values": {"mean_charges_e": {"Zr": 1.61, "Ni": -0.48, "Cu": -0.33}, "charges_of_unlike_sites_e": {"Ni1": -0.44, "Ni2": -0.5}, "mean_basin_volumes_Å3": {"Zr": 13.1, "Ni": 12.8, "Cu": 11.9}}, "structure": {"cell": {"a": 4.686, "b": 8.147, "c": 6.268, "beta": 105.99}, "sites": [["Zr", "4i", 0.391, 0, 0.7243], ["Ni", "4e", 0.25, 0.25, 0], ["Ni", "8j", 0.1253, 0.1676, 0.3441], ["Cu", "2a", 0, 0, 0]], "relaxed_in": "r²SCAN", "starting_structure": "a calculated one, made by putting other elements into a structure from the Materials Project or the Crystallography Open Database and relaxing it with the learned potential PET-OMat"}, "ground_state": {"method": "r²SCAN", "program": "our DFT code", "energy_above_hull_meV_per_atom": 29, "magnetic_order": "none"}, "run_times": {"this_property": ["Our DFT code, r²SCAN single point with Bader charges (9 atoms, 756 k-points): 24 s on 16 vCPUs (AMD EPYC)."]}}